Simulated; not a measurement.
{"formula": "Ba3Mn2MoO9", "space_group": "P-3m1", "property": "magnetic moments under pressure", "method": {"name": "r²SCAN+U (U = 1.7 eV on Mn and 2.7 eV on Mo), from cells of slightly less and more volume with the shape and atoms relaxed, at 0 K", "program": "dft", "known_error": "In our tests of r²SCAN on three strongly magnetic metals, the net moment's fall with pressure was within 12% of the measured one in two of them, but three times too small in YFe₂, and in 29 crystals whose d ln m/d ln V was 1 or more, another meta-GGA found no magnetic order in half, and typically differed by a factor of two in the rest."}, "notes": ["The remaining notes are on the crystal's structure and ground state.", "r²SCAN+U can choose the wrong magnetic order, or give one to a crystal that really has none."], "caution": "The crystal's structure or ground state is in some doubt; see the notes after the results.", "values": {"log_moment_slope_with_log_volume": 0.33, "hydrostatic_bulk_modulus_GPa": 142}, "structure": {"cell": {"a": 5.696, "c": 7.006}, "sites": [["Ba", "1a", 0, 0, 0], ["Ba", "2d", "1/3", "2/3", 0.3255], ["Mn", "2d", "1/3", "2/3", 0.8449], ["Mo", "1b", 0, 0, 0.5], ["O", "3e", 0.5, 0, 0], ["O", "6i", 0.1599, 0.8401, 0.6581]], "relaxed_in": "r²SCAN+U (U = 1.7 eV on Mn and 2.7 eV on Mo)", "starting_structure": "a calculated one from the Alexandria database"}, "ground_state": {"method": "r²SCAN+U", "program": "dft", "energy_above_hull_meV_per_atom": 9, "magnetic_order": "ferromagnetic", "kind_of_order_is_decided_in_this_method": false}, "notes_on_the_results": {"notes": ["With 2% less and more volume (steps of 0.02 in ln V), and the shape and atoms relaxed, in the same magnetic order, the pressure changes by +2.98 and −2.69 GPa, which is a bulk modulus of 142 GPa. Each 1% of volume changes a by 0.33% and c by 0.33%.", "The integral of the spin density's size, which is 0.59 μB per atom, changes by −0.64% when squeezed and by +0.68% when stretched, so d ln m/d ln V is 0.33. The net moment doesn't change.", "The remaining notes are on the crystal's structure and ground state.", "The Mn ions lie on a symmetry axis and, by a rough count from the net moment, may have their d level partly filled, and no run started from a Jahn–Teller distortion that alternates from ion to ion. So r²SCAN+U could have missed a gap that needs such a distortion, or an order of the orbitals or charges.", "The crystal comes out as a metal with its U, which suits insulators: a U favours moments, and an order of charges or orbitals that would open a gap can be missed."]}, "run_times": {"this_property": ["r²SCAN+U relaxation in a fixed cell, 5 runs (15 atoms, 525 k-points, spin-polarised): from 19 s (1 step) to 40 s (5 steps) on 16 vCPUs (AMD EPYC), summing to 2.5 min."]}}